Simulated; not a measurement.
{"formula": "Mg3Au2Ga2", "space_group": "Cmmm", "property": "orbital make-up of the electronic states", "method": {"name": "r²SCAN, with Löwdin's projections of the states", "program": "our DFT code", "known_error": "In our tests on 61 crystals, our DFT code and VASP agreed within 0.05 eV on a centre and 1 point on a share nine times in ten, but another choice of orbitals often changes a share by 10 to 60% of itself, and typically moves a centre by 0.1 eV, or by 0.3 for an early metal's d and 0.7 for a metal's p."}, "notes": ["Our DFT code projects the states on free atoms' orbitals, made orthogonal by Löwdin's method, and our own script averages over energy, so counts and shares are approximate.", "A shell's centre is the mean energy of the middle 80% of its filled states, over all its element's atoms, and its marks are the means around their 10% and 90% points. Its count includes its share of the bonds, so a formally empty shell has one too.", "Energies are from the Fermi level, and states are counted down to −12 eV, or −17 for Ga 4s and Ga 4p. A shell may have gaps between its marks, so its centre is a mean and needn't be a level. Weight in a distant band can pull a mark far out, and the centre too.", "Densities of states are of both spins, and are converged to about 5%, except beside narrow peaks and in dips. Those at the Fermi level are averaged over about 0.1 eV, so beside a steep edge they take in its tail.", "These states are calculated without spin–orbit coupling, which would split Au 5d."], "caution": "Some of these results are doubtful; see the notes after them.", "values": {"filled_shells": {"Au 5d": {"electrons_per_atom": 9.8, "centre_eV": -5.08, "lower_mark_eV": -6.0, "upper_mark_eV": -3.9}, "Ga 4s": {"electrons_per_atom": 1.3, "centre_eV": -6.59, "lower_mark_eV": -10.1, "upper_mark_eV": -1.6}, "Ga 4p": {"electrons_per_atom": 2.7, "centre_eV": -3.75, "lower_mark_eV": -8.2, "upper_mark_eV": -0.7}}, "states_at_the_fermi_level_per_eV_per_atom": 0.3, "mean_states_per_eV_per_atom_in_ranges_from_the_fermi_level": {"−1.5 to 0 eV": 0.3, "−0.3 to 0 eV": 0.3, "0 to 0.3 eV": 0.29, "0 to 1.5 eV": 0.31}, "shares_at_the_fermi_level_percent": {"Ga 4p": 35, "Ga 4s": 8, "Au 5d": 6, "the rest": 51}, "states_at_the_fermi_level_per_eV_per_atom_of_its_element": {"Au 5d": 0.068, "Ga 4s": 0.082, "Ga 4p": 0.36}}, "structure": {"cell": {"a": 3.969, "b": 20.03, "c": 3.145}, "sites": [["Mg", "2a", 0, 0, 0], ["Mg", "4i", 0, 0.147, 0], ["Au", "4j", 0, 0.4245, 0.5], ["Ga", "4j", 0, 0.2871, 0.5]], "relaxed_in": "r²SCAN", "starting_structure": "a calculated one from the Alexandria database"}, "ground_state": {"method": "r²SCAN", "program": "our DFT code", "energy_above_hull_meV_per_atom": 90, "magnetic_order": "none"}, "notes_on_the_results": {"notes": ["Within 1.5 eV of the Fermi level the density of states, per eV and atom and averaged over about 0.1 eV, is highest (0.34) at the lower end of that range. Within 1.5 eV of the Fermi level it is lowest (0.28) at −0.70 eV.", "The rest of the states lies in shells that aren't named, such as most elements' outer s, or in no orbital, as between the atoms. At the Fermi level it is so large that the named shells are a poor description. Most metals' empty p shells aren't projected on, so their neighbours' counts and shares take in part of that weight."]}, "run_times": {"this_property": ["Our DFT code, r²SCAN single point with density of states (7 atoms, 891 k-points, 6,069-point k-mesh for the density of states): 27 s on 16 vCPUs (AMD EPYC)."]}}